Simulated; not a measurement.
{"material": "amorphous Hf₉₁Te₉ oxide", "nominal_atomic_percent": {"Hf": 30.33, "O": 66.67, "Te": 3.0}, "how_its_cells_were_made": "The learned potential PET-MAD-S 1.6 cooled 6 melts of about 99 atoms (starting temperature 4200 to 4500 K) at 93 to 99 K/ps, with its pressure corrected to DFT's, to 45% of their starting temperature, and then to 300 K in a few ps. VASP, in r²SCAN+rVV10 without spin, then relaxed each glass's atoms and volume at 0 K. Springs kept the hot anions from pairing. So fast a quench leaves more disorder than a real glass has, and the composition may really crystallise or unmix.", "cell": "Number 6 of 6. One cell's values scatter about the glass's.", "atoms_in_the_cell": {"Hf": 30, "O": 66, "Te": 3}, "structure": {"method": "A learned potential's quench, last relaxed in r²SCAN+rVV10 by our DFT code.", "cubic_cell_side_angstrom": 10.803, "positions_angstrom": {"Hf": [[4.77, 8.3, 3.15], [4.4, 6.02, 8.24], [5.6, 1.77, 4.94], [10.65, 0.71, 6.52], [5.79, 0.25, 7.89], [8.08, 10.47, 4.26], [2.02, 2.57, 5.23], [8.09, 7.48, 3.65], [9.05, 8.64, 6.93], [10.01, 5.73, 5.93], [6.39, 0.09, 1.49], [3.49, 3.99, 2.72], [3.54, 10.12, 5.52], [2.86, 6.28, 5.33], [1.27, 6.75, 8.26], [5.08, 3.23, 10.7], [2.09, 6.82, 2.19], [6.91, 8.43, 9.65], [8.97, 0.07, 9.28], [7.96, 2.63, 7.26], [6.52, 6.05, 1.15], [0.33, 8.99, 4.14], [3.86, 8.8, 10.53], [10.27, 5.11, 2.13], [6.3, 4.88, 5.26], [10.45, 0.37, 1.63], [2.82, 0.68, 2.01], [9.22, 2.85, 4.27], [8.33, 3.04, 0.34], [7.9, 5.55, 8.63]], "O": [[6.16, 6.71, 3.13], [10.37, 4.6, 4.04], [7.81, 6.67, 10.38], [4.55, 1.5, 9.37], [3.32, 7.14, 9.62], [7.47, 9.73, 7.96], [0.18, 1.94, 4.81], [1.52, 1.78, 7.07], [3.66, 1.44, 5.41], [0.0, 7.64, 7.0], [8.89, 3.5, 2.23], [9.44, 3.76, 6.28], [8.56, 1.18, 5.73], [10.29, 10.08, 7.9], [5.97, 2.07, 6.89], [5.05, 3.61, 4.06], [6.14, 6.85, 8.51], [7.69, 8.71, 5.27], [1.68, 4.93, 9.17], [1.53, 10.11, 5.46], [5.63, 10.6, 5.87], [4.56, 10.54, 1.04], [5.22, 9.49, 9.23], [6.59, 0.91, 3.4], [8.61, 3.65, 9.09], [9.22, 1.04, 3.09], [8.44, 6.17, 2.03], [2.92, 7.17, 7.2], [8.45, 6.71, 7.1], [9.83, 9.92, 5.41], [1.18, 5.5, 6.39], [2.52, 2.16, 3.3], [1.7, 7.49, 4.07], [10.13, 5.49, 8.43], [10.36, 9.89, 0.05], [0.13, 7.06, 1.96], [3.68, 6.18, 3.29], [1.18, 1.38, 1.06], [7.95, 5.78, 4.79], [4.62, 5.57, 6.2], [9.93, 7.3, 4.58], [3.57, 10.72, 7.6], [6.64, 9.25, 2.88], [9.36, 1.38, 0.07], [1.13, 10.14, 2.62], [10.2, 4.35, 0.17], [6.9, 4.5, 7.22], [9.67, 1.61, 8.04], [2.59, 4.36, 4.64], [3.79, 2.44, 1.24], [8.99, 8.49, 9.22], [5.67, 7.79, 0.49], [2.53, 10.25, 10.08], [4.84, 4.79, 1.31], [6.61, 1.97, 0.73], [4.16, 8.19, 5.02], [7.29, 3.13, 4.97], [6.85, 4.4, 10.69], [9.29, 9.25, 2.98], [7.31, 1.28, 8.83], [3.85, 10.3, 3.52], [1.66, 4.86, 1.98], [7.53, 10.02, 0.07], [3.3, 8.29, 1.64], [0.7, 7.54, 10.08], [4.48, 4.33, 9.17]], "Te": [[0.09, 3.9, 9.2], [9.91, 8.03, 0.1], [2.74, 0.98, 8.95]]}}, "density": {"method": "The volume that VASP's r²SCAN+rVV10 gave after the learned potential's quench.", "known_error": "It was 4% from the measured density (root mean square) in 45 oxide glasses and dense films.", "g_per_cm3": 8.95}, "thermal_conductivity": {"method": "Calculated by the harmonic theory of Allen and Feldman, in r²SCAN+rVV10 without spin, by our plane-wave PAW DFT code. That relaxed the cell's atoms again at its volume, to 0.003 eV/Å, and found its force constants by perturbation theory, at 500 eV and Γ. They were interpolated to 4×4×4 wavevectors, with the long-ranged forces of the Born charges. A mode's diffusivity sums its couplings to the others by the heat flux, and we gave that sum's delta function a Gaussian's standard deviation of 1.1 meV, which is four spacings of the lower half of the modes. The modes have Bose–Einstein statistics, and the structure is frozen at every temperature. Anharmonicity, the long free paths of sound waves, any electrons' heat and a film's interfaces are left out.", "known_error": "It usually reads low, and it failed its check on films. For about 55 bulk oxide glasses at room temperature, it gave a median 0.8 of the measured value, and 0.65 to 1.1 for eight in ten. About a quarter of those were measured as diffusivities, which we multiplied by our own heat capacities. For 19 oxide and nitride films the median was 0.8 too, but that range was 0.5 to 1.6, and it predicted the changes between one laboratory's films no better than assuming none. In–Zn and In–Ga–Zn oxides read 0.45 to 0.75, and no oxide of Hf or Zr could be checked. Other temperatures are nearly unchecked, and the cold values can be much lower still, as Si₃N₄'s was at 100 K.", "at_300_k_w_per_m_k": 0.781, "along_x_y_and_z_at_300_k_w_per_m_k": [0.789, 0.807, 0.747], "by_temperature_w_per_m_k": {"100 K": 0.379, "150 K": 0.524, "200 K": 0.637, "250 K": 0.72, "300 K": 0.781, "400 K": 0.858, "500 K": 0.9, "600 K": 0.926}}, "dielectric_response": {"method": "Perturbation theory in r²SCAN+rVV10 by our DFT code, on a shifted 2×2×2 mesh, with the ions' part from the harmonic modes at Γ. One soft mode can dominate that part in a cell.", "known_error": "These weren't themselves checked against measurements. In 356 oxide cells both constants were a median 2% above those of a method in VASP, whose static constant erred by about 25% against measured oxides. That one was 1.6 to 1.8 times too high for five of nine films with much La or Zr, and only 0.4 to 0.6 of the four highest measured constants, those of Nb₂O₅, SrTa₂O₆, LaLuO₃ and a bismuth borate.", "electronic_dielectric_constant": 4.34, "static_dielectric_constant": 17.0, "mean_born_charges_e": {"Hf": 4.94, "O": -2.43, "Te": 4.1}}, "run_times": ["r²SCAN+rVV10 relaxation, perturbation theory with a field and Allen–Feldman sums in our DFT code (99 atoms): 813 s on 16 vCPUs (AMD EPYC)."]}